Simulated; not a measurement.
{"formula": "Sr2Sb2O7", "space_group": "Imma", "property": "large polarons", "method": {"name": "r²SCAN, by Fröhlich's model and Feynman's solution of it, from the band masses, the Born charges and the vibrations at Γ", "program": "dft", "known_error": "In our tests on six simple semiconductors and halides, the electrons' coupling lay within 20% of the value that follows from measurements in five (listed by Devreese, arXiv:cond-mat/0004497) and was half of it in CuCl (whose measured phonon we took from memory), and holes, edges of d or f bands and compounds of Pb, Bi or Po weren't tested."}, "notes": ["Spin–orbit coupling is left out. Where an edge is made of the levels of Sb, other than s levels, it can change that carrier's mass severalfold, and the other values change with the mass.", "Masses are in electron masses, at the polar phonons' energy from each band edge, and α is the Fröhlich coupling. The model leaves out short-range forces, which can trap a carrier whatever its α.", "Here k is in the reciprocal vectors of the cell that is given.", "The remaining notes are on the crystal's structure and ground state.", "The gap in r²SCAN is typically 20 to 30% too narrow, by our tests."], "structure": {"cell": {"a": 7.483, "b": 10.4, "c": 7.713}, "sites": [["Sr", "4a", 0, 0, 0], ["Sr", "4c", 0.25, 0.25, 0.25], ["Sb", "4b", 0, 0, 0.5], ["Sb", "4d", 0.25, 0.25, 0.75], ["O", "4e", 0, 0.25, 0.8467], ["O", "8h", 0, 0.0913, 0.2819], ["O", "16j", 0.203, 0.1188, 0.5695]], "relaxed_in": "r²SCAN", "starting_structure": "a calculated one from the Materials Project"}, "values": {"electron_frohlich_coupling": 1.82, "electron_polaron_binding_meV": 108, "electron_polaron_mass_m_e": 0.48, "hole_frohlich_coupling": 4.31, "hole_polaron_binding_meV": 269, "hole_polaron_mass_m_e": 6.8, "mean_longitudinal_polar_phonon_meV": 58}, "ground_state": {"method": "r²SCAN", "program": "dft", "energy_above_hull_meV_per_atom": 0, "magnetic_order": "none"}, "notes_on_the_results": {"notes": ["ε∞ is 3.70 and ε₀ is 13.4, and 1/ε∞ − 1/ε₀, as a mean over directions, is 0.196. The longitudinal polar modes that screen most lie between 26 and 93 meV. One mean stands for them only roughly.", "Electrons, at Γ: the conductivity mass is 0.34, and α uses ⟨√m⟩² = 0.34. Summed over the polar modes, α is 1.82, and with a mean phonon of 58 meV the length √(ħ/2mω) is 14.0 Å. The polaron is bound by 108 meV, and its mass is 0.48.", "Holes, at the zone-boundary point k = (0.5, 0, 0.5): the conductivity mass is 2.0, and α uses ⟨√m⟩² = 1.9. Summed over the polar modes, α is 4.31, and with a mean phonon of 59 meV the length √(ħ/2mω) is 5.8 Å. The polaron is bound by 269 meV, and its mass is 6.8. With the band's anisotropy, the coupling adds to the polaron's mass, to first order, as α = 4.94 would in a round band. By direction and band, the masses run from about 1.2 to 5.6 or more, so one mass stands for them only roughly. So heavy a carrier, with so short a length, may really be a small polaron, which this model doesn't describe. The band is no ellipsoid, and by a rough estimate its warping could change the polaron's mass by a tenth to a fifth.", "Each band within 0.12 eV of an edge is calculated out to 0.4 Å⁻¹ from it, and interpolated smoothly between the calculated directions. The conductivity mass is from the carriers' mean squared speed in those bands, by Boltzmann's weights. Their kT is set to two fifths of the phonons' energy, so that a parabolic band's current would be carried at that energy.", "For the coupling and the range of masses, a band is taken as a parabola in each direction, which understates α and the polaron's mass where it flattens further out. Where it doesn't reach the phonons' energy, the parabola is fitted where it comes nearest to that, and is rough. In the coupling, a split-off band counts by its Boltzmann factor at 300 K, or is left out if it's over 0.04 eV away and flat in some direction. A polaron's mass is the conductivity mass times the factor that Feynman's whole solution gives for the ellipsoid that best fits its band."]}, "run_times": {"this_property": ["r²SCAN DFPT Γ-point phonons, permittivity and Born charges with their ground state (22 atoms, 4×4×4 k-mesh, 4×4×4 k-mesh for the density and further k-points of its own for the field's response): 74 s on 16 vCPUs (AMD EPYC).", "r²SCAN single point with band energies, 2 runs (22 atoms, 3×3×3 k-mesh): 10 s (bands at 56 k-points) and 16 s (bands at 105 k-points) on 16 vCPUs (AMD EPYC).", "Together these used 27 vCPU-minutes."]}}